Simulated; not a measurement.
{"formula": "GaAlP2", "space_group": "P-4m2", "property": "vacancy", "of": {"defect": "Ga vacancy", "charge": 0}, "method": {"name": "r²SCAN supercell, relaxed in a fixed cell", "program": "dft", "known_error": "In 25 pure metals the vacancy's energy was 0.3 eV from the measured one on average and up to 1.1 eV off, and five vacancies other than O's in compounds with a gap were 0.2 to 1.1 eV too low; no alloy or metallic compound was checked, and of magnetic compounds only two oxides, whose O vacancies were 0.3 and 0.9 eV too high."}, "notes": ["It is in a supercell of 64 atoms that repeats every 10.9 Å.", "In the compound the chemical potential of Ga is at most its element's, and wherever it is lower, the vacancy costs less by as much.", "Only the neutral defect was calculated, though in a crystal with a gap a charged one may cost less.", "The remaining notes are on the crystal's structure and ground state.", "The gap in r²SCAN is typically 20 to 30% too narrow, by our tests."], "structure": {"cell": {"a": 3.867, "c": 5.464}, "sites": [["Ga", "1a", 0, 0, 0], ["Al", "1c", 0.5, 0.5, 0.5], ["P", "2g", 0, 0.5, 0.2501]], "relaxed_in": "r²SCAN", "starting_structure": "a calculated one from the Materials Project"}, "values": {"formation_energy_with_its_atom_put_in_its_element_eV": 4.9, "the_same_with_no_atom_moved_eV": 4.93, "element_as": "α-Ga (space group Cmce)", "change_of_net_moment_muB": 3.0}, "ground_state": {"method": "r²SCAN", "program": "dft", "energy_above_hull_meV_per_atom": 4, "magnetic_order": "none"}, "notes_on_the_results": {"notes": ["Relaxing moves the nearest atoms: 4 P by 0.01 Å inwards.", "The crystal's gap in r²SCAN is 1.88 eV, and the vacancy leaves 3.0 empty states in it, about 0.5 eV above the valence band.", "A learned potential (PET-OMat) gave DFT its first guess, and found no other low minimum by pushing the atoms around this vacancy. Two further starting structures for DFT had a new bond between two of the vacancy's anions. Those gave no clearly lower form."]}, "run_times": {"this_property": ["The learned potential PET-OMat, relaxations of a supercell with a vacancy (63 atoms, 1 defect position): 34 s on 16 vCPUs (AMD EPYC).", "r²SCAN relaxation in a fixed cell, 7 runs (9 k-points): from 21 s (63 atoms, 5 steps) to 54 s (63 atoms, spin-polarised, 4 steps) on 16 vCPUs (AMD EPYC), summing to 4.1 min.", "r²SCAN single point, 14 runs (63 atoms, spin-polarised): from 23 s (9 k-points) to 47 s (16 k-points) on 16 vCPUs (AMD EPYC), summing to 8.3 min.", "r²SCAN single point, 2 runs (4 atoms): 5 s (144 k-points) and 7 s (256 k-points) on 4 vCPUs (AMD EPYC).", "Together these used 3.5 vCPU-hours.", "Its runs, timed or not, include those on the perfect crystal, but not any shared ones behind its element's energy."]}}